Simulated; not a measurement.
{"formula": "Y2Mo4O15", "space_group": "P2_1/c", "property": "relaxed structure and ground state", "method": {"name": "r²SCAN", "program": "dft", "in_general": "The crystal is relaxed with density functional theory in a plane-wave PAW code, using r²SCAN, a meta-GGA functional, with spin. DFT starts from a learned potential's guess (PET-MAD or PET-OMat) where that lies near the starting structure, and from the starting structure too where the guess goes far. A few collinear magnetic orders are tried wherever a moment survives, and the relaxation keeps the starting symmetry unless such an order lowers it. All this is at 0 K, for perfectly ordered crystals, without zero-point energy, spin–orbit coupling, a Hubbard U or long-range dispersion forces."}, "values": {"volume_Å3_per_atom": 15.93, "density_g_per_cm3": 3.98, "formation_energy_eV_per_atom": -2.607, "cohesive_energy_eV_per_atom": 6.1, "band_gap_eV": 3.76, "least_direct_gap_eV": 3.82, "magnetic_order": "none"}, "structure": {"cell": {"a": 6.818, "b": 9.605, "c": 10.587, "beta": 105.27}, "sites": [["Y", "4e", 0.2892, 0.0231, 0.7246], ["Mo", "4e", 0.1196, 0.0962, 0.1551], ["Mo", "4e", 0.4195, 0.7435, 0.9893], ["O", "2a", 0, 0, 0], ["O", "4e", 0.0523, 0.0292, 0.2914], ["O", "4e", 0.1108, 0.2227, 0.6461], ["O", "4e", 0.2557, 0.6352, 0.3843], ["O", "4e", 0.2814, 0.6529, 0.0821], ["O", "4e", 0.3767, 0.0567, 0.1812], ["O", "4e", 0.3802, 0.168, 0.9006], ["O", "4e", 0.4791, 0.1266, 0.6039]], "relaxed_in": "r²SCAN", "starting_structure": "a measured one from the Crystallography Open Database", "before_relaxation": {"space_group": "P2_1/c", "cell": {"a": 6.819, "b": 9.591, "c": 10.53, "beta": 105.59}, "sites": [["Y", "4e", 0.2874, 0.023, 0.7232], ["Mo", "4e", 0.1211, 0.0951, 0.1561], ["Mo", "4e", 0.4183, 0.7432, 0.9887], ["O", "2a", 0, 0, 0], ["O", "4e", 0.0547, 0.028, 0.2933], ["O", "4e", 0.1112, 0.2242, 0.6464], ["O", "4e", 0.2545, 0.6345, 0.3824], ["O", "4e", 0.2776, 0.6528, 0.0796], ["O", "4e", 0.3781, 0.0569, 0.1832], ["O", "4e", 0.3824, 0.1682, 0.8995], ["O", "4e", 0.4782, 0.127, 0.6028]]}}, "measured": ["Measured at an unlisted temperature: a = 6.819 Å, b = 9.591 Å, c = 10.530 Å and β = 105.59° (Laufer et al., New Journal of Chemistry, 2013; COD 7054112). The relaxed volume is 0.8% larger. In the measured cell, the relaxed fractional coordinates put every atom within 0.04 Å of its measured place."], "notes_on_the_results": {"notes": ["Relaxed Y₂Mo₄O₁₅: space group P2_1/c, 42 atoms in the primitive cell, 15.93 Å³ per atom, 3.98 g/cm³", "Neighbours: Y has 7 O at 2.26 to 2.36 Å. Mo1 has 5 O (4 at 1.74 to 1.87 and 1 at 2.51 Å) [MoO₄ tetrahedron, angles 103 to 116°]. Mo2 has 4 O (1 at 1.75, 2 at 1.76 and 1 at 1.79 Å) [MoO₄ tetrahedron]. O1 has 2 Mo at 1.87 Å (180° apart). O2, O3, O5, O6, O7 and O8 have 1 Mo at 1.74 to 1.76 Å and 1 Y at 2.26 to 2.36 Å. O4 has 2 Mo at 1.79 and 2.51 Å and 1 Y at 2.33 Å. The shortest Y–Mo distance is 3.55 Å and Mo–Mo 3.75 Å.", "Formation energy: −2.607 eV per atom, from hcp Y (space group P6_3/mmc, ferromagnetic in r²SCAN, unlike the real metal; the moments lower it by about 40 meV per atom), bcc Mo (space group Im-3m) and O₂ molecules.", "Magnetism: no moments survive from a start with parallel spins.", "Band gap (r²SCAN): 3.76 eV, indirect, from the zone-boundary point k = (0.5, 0, 0) to Γ. The least direct gap is 3.82 eV, at the zone-boundary point k = (0.5, 0, 0). Here k is in the reciprocal axes of the conventional cell."]}, "run_times": {"this_calculation": ["The learned potential PET-MAD, first guess at the structure, which DFT may not use (42 atoms): 17 s on 4 vCPUs (AMD EPYC).", "r²SCAN single point, 2 runs (42 atoms): 50 s (20 k-points, spin-polarised) and 1.8 min (60 k-points) on 4 vCPUs.", "r²SCAN relaxation (42 atoms, 20 k-points, 5 steps): 42 s on 4 vCPUs (Intel Xeon 6975P-C).", "r²SCAN single point with band energies (42 atoms, 20 k-points, bands at 47 k-points): 3 s on one H100 GPU.", "r²SCAN single point with band energies (42 atoms, 20 k-points, bands at 10 k-points): 21 s on 4 vCPUs (AMD EPYC 9R45).", "Together these used 16 vCPU-minutes and 3 s of an H100."]}}